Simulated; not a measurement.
{"formula": "MgVP2O7", "space_group": "P2_1/c", "property": "orbital make-up of the electronic states", "method": {"name": "r²SCAN+U (U = 1 eV on V), with Löwdin's projections of the states", "program": "our DFT code", "known_error": "In our tests on eleven compounds of Cr to Ni, VASP's U, which acts on other orbitals than our DFT code's, gave the d states 1 to 9 points more of the valence edge, in one made the lowest empty state another band's, and moved the d states' centre up by up to 0.4 eV and the anion's p down by up to 0.6 in the five where those were compared, while another choice of orbitals often changes a share by 10 to 60% of itself."}, "notes": ["Our DFT code projects the states on free atoms' orbitals, made orthogonal by Löwdin's method, and our own script averages over energy, so counts and shares are approximate.", "A shell's centre is the mean energy of the middle 80% of its filled states, over all its element's atoms, and its marks are the means around their 10% and 90% points. Its count includes its share of the bonds, so a formally empty shell has one too.", "What a shell has below the lowest energy that is counted, as in the 2s bands of N, O and F, is left out, so its count can be short.", "Energies are from the valence-band top, and states are counted down to −12 eV. A shell may have gaps between its marks, so its centre is a mean and needn't be a level. Weight in a distant band can pull a mark far out, and the centre too.", "The U lowers the filled states of the shell that it acts on and raises the empty ones, so these figures depend on its size.", "The shares of the highest filled and the lowest empty state are means over any states that are degenerate with them. Those within 0.3 eV can differ, since a flatter band nearby can outweigh that state.", "The remaining notes are on the crystal's structure and ground state.", "In our tests on oxides, the gap in r²SCAN with a U missed measured ones by 0.5 eV on average, and was about as often too wide as too narrow.", "r²SCAN+U can choose the wrong magnetic order, or give one to a crystal that really has none."], "caution": "Some of these results are doubtful; see the notes after them.", "values": {"filled_shells": {"V 3d": {"electrons_per_atom": 3.4, "centre_eV": -0.67, "lower_mark_eV": -5.9, "upper_mark_eV": 0.0}, "P 3p": {"electrons_per_atom": 1.0, "centre_eV": -7.93, "lower_mark_eV": -9.4, "upper_mark_eV": -5.3}, "O 2p": {"electrons_per_atom": 4.9, "centre_eV": -5.72, "lower_mark_eV": -8.9, "upper_mark_eV": -3.6}}, "shares_within_0.3_eV_of_the_valence_band_top_percent": {"V 3d": 91, "O 2p": 7, "P 3p": 1, "the rest": 2}, "shares_within_0.3_eV_of_the_conduction_band_bottom_percent": {"V 3d": 6, "O 2p": 3, "P 3p": 1, "the rest": 90}, "shares_of_the_highest_filled_state_percent": {"V 3d": 90, "O 2p": 8, "P 3p": 1, "the rest": 1}, "shares_of_the_lowest_empty_state_percent": {"V 3d": 2, "O 2p": 1, "P 3p": 1, "the rest": 96}}, "structure": {"cell": {"a": 7.021, "b": 8.442, "c": 9.075, "beta": 113.25}, "sites": [["Mg", "4e", 0.1936, 0.0573, 0.315], ["V", "4e", 0.2667, 0.075, 0.8949], ["P", "4e", 0.0293, 0.72, 0.9657], ["P", "4e", 0.4346, 0.7305, 0.2508], ["O", "4e", 0.0186, 0.0897, 0.6598], ["O", "4e", 0.0462, 0.617, 0.3994], ["O", "4e", 0.1219, 0.2229, 0.4511], ["O", "4e", 0.2491, 0.665, 0.0927], ["O", "4e", 0.3829, 0.2356, 0.3009], ["O", "4e", 0.3733, 0.6127, 0.7954], ["O", "4e", 0.4699, 0.6017, 0.3766]], "relaxed_in": "r²SCAN+U (U = 1 eV on V)", "starting_structure": "a calculated one from the Materials Project"}, "ground_state": {"method": "r²SCAN+U", "program": "our DFT code", "energy_above_hull_meV_per_atom": 9, "magnetic_order": "antiferromagnetic"}, "notes_on_the_results": {"notes": ["The rest of the states lies in shells that aren't named, such as most elements' outer s, or in no orbital, as between the atoms. At the conduction-band bottom it is so large that the named shells are a poor description. Most metals' empty p shells aren't projected on, so their neighbours' counts and shares take in part of that weight."]}, "run_times": {"this_property": ["Our DFT code, r²SCAN+U single point with density of states (44 atoms, 36 k-points, 441-point k-mesh for the density of states, spin-polarised): 12 min on 16 vCPUs (AMD EPYC)."]}}